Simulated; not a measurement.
{"formula": "Sc2RhAs2", "space_group": "P6_3/mmc", "property": "electric field gradients and quadrupole couplings", "method": {"name": "r²SCAN", "program": "dft", "known_error": "In our tests on 74 crystals, 83 quadrupole couplings of various elements lay typically 10% from the measured ones, and within 25% four times in five, though small ones can be far off."}, "notes": ["The gradients are for atoms at rest. Vzz is the tensor's principal value of largest size. A coupling is the size of eQVzz/h, for the isotope's tabulated quadrupole moment Q (Stone, IAEA, INDC(NDS)-0833, 2021). A site's number counts its element's sites in the structure's order."], "caution": "Some of these results are doubtful; see the notes after them.", "structure": {"cell": {"a": 4.214, "c": 11.844}, "sites": [["Sc", "4f", "1/3", "2/3", 0.6148], ["Rh", "2b", 0, 0, 0.25], ["As", "2a", 0, 0, 0], ["As", "2c", "1/3", "2/3", 0.25]], "relaxed_in": "r²SCAN", "starting_structure": "a calculated one from the Alexandria database"}, "values": {"sites": {"Sc": {"Vzz_1e21_V_per_m2": 0.87, "asymmetry": 0.0, "isotope": "45Sc", "quadrupole_coupling_size_MHz": 4.63, "highest_NQR_line_MHz": 0.991}, "Rh": {"Vzz_1e21_V_per_m2": 10.3, "asymmetry": 0.0}, "As1": {"Vzz_1e21_V_per_m2": 19.0, "asymmetry": 0.0, "Vzz_axis": "along c (towards a neighbouring Rh)", "isotope": "75As", "quadrupole_coupling_size_MHz": 143, "highest_NQR_line_MHz": 71.4}, "As2": {"Vzz_1e21_V_per_m2": -6.16, "asymmetry": 0.0, "Vzz_axis": "along c", "isotope": "75As", "quadrupole_coupling_size_MHz": 46.4, "highest_NQR_line_MHz": 23.2}}}, "ground_state": {"method": "r²SCAN", "program": "dft", "energy_above_hull_meV_per_atom": 105, "magnetic_order": "none"}, "notes_on_the_results": {"notes": ["By Löwdin's projections, As1's p orbital along the axis of Vzz holds 1.20 electrons, and the two across it 1.44 each on average; As2's p orbital along the axis of Vzz holds 1.40 electrons, and the two across it 1.27 each on average. These counts move charge from anions to cations, so they compare only between sites with like neighbours, and to about 0.03 electron. In our tests such counts followed large changes of a gradient, but not always those of about 10%.", "At Sc and Rh, a coarser mesh of k-points may change the gradient by up to a quarter, or by 0.04 × 10²¹ V/m² where it is small."]}, "run_times": {"this_property": ["r²SCAN single point with electric field gradients (10 atoms, 2,527 k-points): 15 s on 16 vCPUs (Intel Xeon).", "r²SCAN single point with electric field gradients (10 atoms, 1,350 k-points): 28 s on 4 vCPUs (AMD EPYC).", "r²SCAN single point (10 atoms, 720 k-points): 22 s on 4 vCPUs (AMD EPYC).", "Together these used 7.3 vCPU-minutes."]}}